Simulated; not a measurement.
{"formula": "Cs3Rb4NaBr8", "space_group": "R-3m", "property": "spin–orbit splittings at the band edges", "method": {"name": "r²SCAN with spin–orbit coupling", "program": "dft", "known_error": "In our tests on 11 semiconductors with no atom heavier than tellurium, r²SCAN's split-off energies were typically 5% under the measured ones (in Carrier and Wei, arXiv:cond-mat/0403409), while its gaps are usually too narrow, and its spin splittings have had only one test against measurement (Sakano et al., arXiv:1205.3005)."}, "notes": ["The bands, and so the gap, were made self-consistent with spin–orbit coupling, with no atom moved.", "The crystal has an inversion, which with time reversal keeps every level twofold, so no band's spins are split.", "The remaining notes are on the crystal's structure and ground state.", "The gap of a halide in r²SCAN+rVV10 is typically 25 to 35% too narrow, by our tests."], "caution": "Some of these results are doubtful; see the notes after them.", "structure": {"cell": {"a": 9.777, "c": 23.901}, "sites": [["Cs", "9d", 0.5, 0, 0.5], ["Rb", "3a", 0, 0, 0], ["Rb", "9e", 0.5, 0, 0], ["Na", "3b", 0, 0, 0.5], ["Br", "6c", 0, 0, 0.2558], ["Br", "18h", 0.1547, 0.8453, 0.5825]], "relaxed_in": "r²SCAN+rVV10", "starting_structure": "a calculated one from the Alexandria database"}, "values": {"r²SCAN_gap_without_the_coupling_eV": 4.76, "r²SCAN_gap_with_the_coupling_eV": 4.6, "valence_top_at": "Γ", "conduction_bottom_at": "Γ", "valence_spin_splitting_meV": 0, "valence_spin_splitting_coefficient_α_eV_Å": 0, "conduction_spin_splitting_meV": 0, "conduction_spin_splitting_coefficient_α_eV_Å": 0}, "ground_state": {"method": "r²SCAN+rVV10", "program": "dft", "energy_above_hull_meV_per_atom": 53, "magnetic_order": "none"}, "notes_on_the_results": {"notes": ["Without the coupling, the valence edge at Γ has three levels within 1.0 meV. With it, the second pair of levels there lies 2.4 meV lower than the first, and the third 70 meV lower. The closest fit to one threefold level has a split-off energy of 68 meV. That doesn't count as a value, since without the coupling another level lies only 66 meV beyond them, and may be among those pairs.", "Without the coupling, the conduction edge isn't a threefold level that lies clear of the other bands, so it gets no split-off energy.", "The remaining notes are on the crystal's structure and ground state.", "The crystal's relaxation began in space group C2/m with 16 atoms in the primitive cell, and ended within 0.03 Å of the higher symmetry of space group R-3m."]}, "run_times": {"this_property": ["r²SCAN single point (16 atoms, 16 k-points): 20 s on 4 vCPUs (Intel Xeon).", "r²SCAN single point (16 atoms, 4×4×4 k-mesh): 8 s on 16 vCPUs (Intel Xeon).", "r²SCAN single point with band energies (16 atoms, 16 k-points, bands at 50 k-points): 15 s on 16 vCPUs (Intel Xeon).", "r²SCAN single point with band energies (16 atoms, 16 k-points, bands at 13 k-points): 27 s on 4 vCPUs (Intel Xeon).", "r²SCAN+SOC single point with band energies (16 atoms, 16 k-points, with a search for the band edges over many further k-points): 31 s on 16 vCPUs (Intel Xeon).", "Together these used 18 vCPU-minutes."]}}